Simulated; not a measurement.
{"formula": "BaMoO3", "space_group": "Cm", "property": "surface energy and band edges", "of": {"face": "(2 0 -1)", "terminations": ["Ba, with O at 0.15 Å, 2 O at 0.39 Å, Mo at 0.90 Å, MoO2 at 1.47 Å, Mo at 2.05 Å, 2 O at 2.54 Å, O at 2.74 Å, Ba at 2.90 Å and BaO at 4.00 Å beneath it as cut", "O, with Ba at 0.08 Å beneath it as cut"]}, "method": {"name": "r²SCAN+U (U = 2.7 eV on Mo) on a slab", "program": "dft"}, "notes": ["The cut breaks 27.5 Ba–O (2.88 to 3.04 Å) and 2.3 Mo–O (1.97 Å) bonds per nm², for the two new faces together.", "The slab's two sides differ, so its energy and stress are their means, and any pair of numbers is in the order of the terminations.", "The slab is bare and stoichiometric. A learned potential (PET-OMat) chose its cut and starting positions, from which r²SCAN+U relaxed it, with its middle held.", "The remaining notes are on the crystal's structure and ground state.", "The gap in r²SCAN+U may be too narrow, but a U on Mo or W can also open a gap in a crystal that is really a metal.", "r²SCAN+U can choose the wrong magnetic order, or give one to a crystal that really has none.", "With a U, an order of the d orbitals can distort a crystal far more than it really does."], "caution": "Some of these results are doubtful; see the notes after them.", "structure": {"cell": {"a": 10.257, "b": 5.889, "c": 8.019, "beta": 115.58}, "sites": [["Ba", "2a", 0, 0, 0], ["Ba", "2a", 0.2111, 0, 0.6348], ["Ba", "2a", 0.429, 0, 0.2773], ["Mo", "2a", 0.592, 0, 0.7829], ["Mo", "2a", 0.7151, 0, 0.1356], ["Mo", "2a", 0.8324, 0, 0.4936], ["O", "2a", 0.4947, 0, 0.9573], ["O", "2a", 0.7038, 0, 0.6361], ["O", "2a", 0.9329, 0, 0.3142], ["O", "4b", 0.1905, 0.2698, 0.3091], ["O", "4b", 0.234, 0.2636, 0.9662], ["O", "4b", 0.4606, 0.2539, 0.6392]], "relaxed_in": "r²SCAN+U (U = 2.7 eV on Mo)", "starting_structure": "a calculated one from the Open Quantum Materials Database", "slab": {"atoms": 90, "thickness_A": 30.0, "surface_cell": {"a": 5.89, "b": 7.99, "gamma": 111.6}}}, "values": {"mean_surface_energy_J_per_m2": null, "ionisation_energy_eV": null, "electron_affinity_eV": null}, "ground_state": {"method": "r²SCAN+U", "program": "dft", "energy_above_hull_meV_per_atom": 107, "magnetic_order": "antiferromagnetic"}, "notes_on_the_results": {"notes": ["Those differ slightly, which adds to the error of any difference between the runs, and can by itself fail a check.", "The slab, or the cell that it's set against, may not have kept the crystal's state of spins and orbitals, since the slab has under a quarter of that cell's gap. So its figures are unreliable, and none is given as a value.", "In the slab's middle, the orbitals that have a U started from the crystal's own filling. Near its faces they went on from a thinner slab's, which had started from that too. The free atoms were slightly shaken. Some or all of the outer Mo ions ended in another filling than the crystal's. The outer ions' other fillings weren't searched, and one may lie lower.", "The remaining notes are on the crystal's structure and ground state.", "The crystal's relaxation began in space group R-3m with 15 atoms in the primitive cell, and didn't keep that symmetry.", "The crystal lies 107 meV per atom above another structure of this formula, one built by analogy with a form of SrMoO₃, in space group P4/mmm.", "Another structure of this formula, one from the Materials Project in space group P4/mmm, lies 87 meV per atom below the crystal.", "A U works against bonds between atoms of Mo or W, and favours moments in their place: in our tests with r²SCAN, it removed the pairs of MoO₂'s measured structure, and took the real La₂Mo₂O₇ from 9 to 67 meV per atom above the hull. This crystal has such bonds, so its energy above the hull is probably too high. Here such atoms have moments and lie near enough to bond, so those moments, the structure and any gap may be false."], "on_the_method": {"known_error": "None applies, since it gives no value."}}, "run_times": {"this_property": ["The learned potential PET-OMat, first guess at the structure, which DFT may not use (30 atoms): 12 s on 4 vCPUs (Intel Xeon).", "The learned potential PET-OMat, screening and relaxations of candidate slabs, 5 runs: from 2.0 min (at most 96 atoms, 1 face) to 7.3 min (at most 96 atoms, 8 faces) on 16 vCPUs (AMD EPYC), summing to 22 min.", "r²SCAN+U single point, 2 runs (90 atoms, spin-polarised, cell with vacuum): 52 min (25 k-points) and 2.2 h (100 k-points) on 32 vCPUs.", "r²SCAN+U single point, 22 runs (spin-polarised): from 28 s (30 atoms, 75 k-points) to 36 min (150 atoms, 10 k-points, cell with vacuum) on 16 vCPUs, summing to 2.9 h.", "r²SCAN+U single point, 3 runs (spin-polarised, cell with vacuum): from 8.3 min (90 atoms, 70 k-points) to 47 min (150 atoms, 30 k-points) on 32 vCPUs, summing to 76 min.", "r²SCAN+U relaxation in a fixed cell, 9 runs (spin-polarised): from 4.5 min (30 atoms, 75 k-points, 10 steps) to 40 min (90 atoms, 8 k-points, cell with vacuum, 9 steps) on 16 vCPUs, summing to 1.7 h.", "r²SCAN+U relaxation in a fixed cell, 3 runs (spin-polarised): from 16 min (90 atoms, 35 k-points, cell with vacuum, 11 steps) to 58 min (150 atoms, 8 k-points, cell with vacuum, 26 steps) on 32 vCPUs, summing to 97 min.", "r²SCAN+U single point with band energies (90 atoms, 70 k-points, bands at 29 k-points, spin-polarised, cell with vacuum): 14 min on 32 vCPUs (Intel Xeon).", "r²SCAN+U single point with band energies, 4 runs (spin-polarised): from 10 s (30 atoms, 24 k-points, bands at 1 k-point) to 32 min (150 atoms, 10 k-points, bands at 14 k-points, cell with vacuum) on 16 vCPUs, summing to 39 min.", "HSE06 single point with band energies (30 atoms, 24 k-points, bands at 3 k-points, spin-polarised): 2.0 min on 16 vCPUs (AMD EPYC).", "HSE06 single point with band energies (30 atoms, 24 k-points, bands at 3 k-points, spin-polarised): 45 s on 32 vCPUs (AMD EPYC).", "PBEsol+U single point, 2 runs (30 atoms, 9 k-points, spin-polarised): 17 to 22 s each on 4 vCPUs (AMD EPYC).", "PBEsol+U search for the lowest filling of the orbitals (30 atoms, 9 k-points, spin-polarised, light settings): 2.4 min on 4 vCPUs (AMD EPYC).", "HSE06 single point, unfinished, 2 runs (60 atoms, spin-polarised, cell with vacuum): 20 h (12 k-points) and 20 h (6 k-points) on 16 vCPUs (Intel Xeon).", "Together these used 927 vCPU-hours.", "These runs were for 8 cuts of its faces together."]}}